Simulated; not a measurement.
{"formula": "Sc3GeSe2", "space_group": "Immm", "property": "electron–phonon coupling and superconductivity", "method": {"name": "Harmonic phonons and their coupling to the electrons by linear response in r²SCAN, without spin–orbit coupling, and then the isotropic Eliashberg equations, with an assumed μ* of 0.13, the conventional value (arXiv:cond-mat/9604124), which we take at the phonons' root mean square energy", "program": "dft", "known_error": "In our tests on 39 superconductors it gave 0.3 to 5.5 times the measured transition temperature, and typically 1.3 times, on 20 its λ was typically 1.5 times the value inferred from experiment, and a few metals that hardly superconduct, or don't, got transitions of up to 12 K."}, "notes": ["The mesh of phonons stands for a supercell 12 Å wide. The electrons' smearing of 0.4 eV, with which the phonons were calculated, can hide a weak charge-density wave. For the sums over the Fermi surface, the phonons and their coupling were interpolated onto a much denser mesh.", "A transition temperature of zero means that none was found down to 0.1 K."], "caution": "Some of these results are doubtful; see the notes after them.", "values": {"electron_phonon_coupling_lambda": 0.22, "lambda_by_the_element_that_moves": {"Sc": 0.12, "Ge": 0.04, "Se": 0.06}, "three_lowest_branches_share_of_lambda_percent": 13, "most_strongly_coupled_share_of_the_zone_that_gives_half_of_lambda_percent": 40, "superconducting_temperature_K": 0.0, "superconducting_temperature_at_other_mu_star_K": {"0.10": 0, "0.16": 0}, "superconducting_temperature_anisotropic_K": 0.0, "sommerfeld_coefficient_with_phonon_enhancement_mJ_per_K2_per_mol_of_formula_units": 5.4, "states_of_both_spins_at_fermi_level_per_eV_per_atom": 0.31, "plasma_energy_eV": 3.9, "root_mean_square_fermi_speed_1e6_m_per_s": 0.63, "coupling_weighted_logarithmic_mean_phonon_energy_meV": 22, "coupling_weighted_root_mean_square_phonon_energy_meV": 24, "lambda_times_mean_square_phonon_energy_meV2": 130, "phonon_energy_below_which_half_of_lambda_lies_meV": 24, "highest_phonon_energy_meV": 32}, "structure": {"cell": {"a": 3.876, "b": 5.466, "c": 11.701}, "sites": [["Sc", "2a", 0, 0, 0], ["Sc", "4i", 0, 0, 0.3427], ["Ge", "2d", 0.5, 0, 0.5], ["Se", "4j", 0.5, 0, 0.169]], "relaxed_in": "r²SCAN", "starting_structure": "a calculated one from the Open Quantum Materials Database"}, "ground_state": {"method": "r²SCAN", "program": "dft", "energy_above_hull_meV_per_atom": 0, "magnetic_order": "none"}, "notes_on_the_results": {"notes": ["With an eighth of the points on the mesh for the Fermi surface, λ comes out 1% lower. The full mesh's density of states is within 3% of the converged one. The phonons' own mesh wasn't refined. The phonons were calculated directly at none of the wavevectors that would double the primitive cell, so an instability there could be missed."]}, "run_times": {"this_property": ["r²SCAN single point, 2 runs (6 atoms): 3 s (72 k-points) and 15 s (960 k-points) on 4 vCPUs (Intel Xeon 6975P-C).", "r²SCAN relaxation (6 atoms, 320 k-points, 2 steps): 7 s on 4 vCPUs (Intel Xeon 6975P-C).", "r²SCAN DFPT electron–phonon coupling with its ground state, Boltzmann resistivity and Eliashberg equations (6 atoms, 243 k-points, 9-point q-mesh, 4,608-point fine k- and q-mesh): 20 min on 60 vCPUs (Intel Xeon).", "Together these used 20 vCPU-hours."]}}